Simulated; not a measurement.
{"formula": "Ti2TaZn6", "space_group": "P6/mmm", "property": "Bader charges", "method": {"name": "r²SCAN, with Bader's analysis of the density", "program": "our DFT code", "known_error": "In our tests on over 100 crystals, our DFT code's and VASP's mean charges of an element differed by 0.01 e in the median, and by about 0.3 e at most, in perchlorates, where our DFT code's match a calculation with all the electrons."}, "notes": ["A Bader charge is not an oxidation state: in a salt it's usually smaller, and in an alloy it also counts how the atoms share the space.", "Our own script averages the atoms' charges, and gives any maximum of the density on a bond between two like atoms of a non-metal or metalloid to those atoms.", "Electrons between the atoms, as in an electride, count as an atom's unless the density has a maximum there.", "The values leave out spin–orbit coupling."], "caution": "The crystal's structure or ground state is in some doubt; see the notes after the results.", "values": {"mean_charges_e": {"Ti": 1.2, "Ta": 0.82, "Zn": -0.54}, "mean_basin_volumes_Å3": {"Ti": 11.8, "Ta": 16.4, "Zn": 15.8}}, "structure": {"cell": {"a": 7.299, "c": 2.919}, "sites": [["Ti", "2c", "1/3", "2/3", 0], ["Ta", "1a", 0, 0, 0], ["Zn", "6k", 0.3339, 0, 0.5]], "relaxed_in": "r²SCAN", "starting_structure": "a calculated one from the Alexandria database"}, "ground_state": {"method": "r²SCAN", "program": "our DFT code", "energy_above_hull_meV_per_atom": 87, "magnetic_order": "antiferromagnetic", "kind_of_order_is_decided_in_this_method": false}, "notes_on_the_results": {"notes": ["The remaining notes are on the crystal's structure and ground state.", "The magnetic order is undecided, since the lowest states are too close to rank with confidence. DFT often gives a metal weak moments that the real one lacks, so this one's may not be real."]}, "run_times": {"this_property": ["Our DFT code, r²SCAN single point with Bader charges (18 atoms, 408 k-points, spin-polarised): 92 s on 16 vCPUs (AMD EPYC)."]}}